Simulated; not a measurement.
{"property": "local vibrational modes of a defect", "host": "bulk 2H-MoS₂", "formula": "MoS2", "defect": "C on a site of S paired with C on a site of S", "symbol": "C_S–C_S", "charge": "-2", "space_group_of_the_host": "P6_3/mmc", "series": ["Local modes of C on a site of S paired with another defect, in bulk 2H-MoS₂", "Local modes of C_S–C_S in bulk 2H-MoS₂, by charge", "Local modes of C_S–C_S(-2) across hosts"], "method": "Every value is calculated by DFT, and not measured, in the plane-wave PAW program VASP 6.6.1, and is in the meta-GGA r²SCAN unless it's under another method's name. The cell has 72 sites, on the measured lattice (Physical Review B 65, 0921051, 2002), with one mean-value k-point, a cutoff of 500 eV and the PAW files C_GW_new, Mo_sv_GW and S_GW. Its charge has a uniform background, and its forces no correction for that. Each run began with a rough one in PBEsol, from neutral atoms, whose mismatch in charge can set off a BRMIX warning there. The form and spin that it starts from were the lowest at this charge in HSE06, in a search of many sites, shapes and spins in our DFT code, on an earlier build, in which this charge is stable for some Fermi levels. That leaves out states whose carrier spreads into the host's bands. Such a search misses a lower form in about 4% of cases. r²SCAN relaxed that start, and moved each light atom (C#2 and C#1) by ±0.02 Å along three axes. The other force constants began as the perfect supercell's in r²SCAN, with guessed springs for new bonds. Those that a local mode needs were then calculated, by further moves along it, until at least 95% of it lay along calculated moves. That analysis is by our own code. To compare methods, the screened hybrid HSE06 and the GGAs PBEsol and RPBE were each set to relax the defect in that cell, and to move it there along the highest of those modes, up to three (only the highest of a degenerate set), allowing for a small change in their shape. All keep that one lattice. Each method's own would change its values. There is no dispersion term, spin–orbit coupling, temperature or zero-point expansion of the lattice.", "lab_check": "For modes of heavier atoms, r²SCAN passed a check against 45 measured lines in semiconductors, with none in an oxide. It found no mode for one. Its harmonic values of the rest were 2.0% off on average and 9% at worst, and its changes between defects in one host were 8% off, with the right sign in 269 of the 270 that were over 3%. HSE06 was about 2% off, and PBEsol and RPBE 3 to 4% too low. Over both H and heavier atoms, 45 isotope shifts were 4.6% off. Most of the measured lines were read in abstracts, reviews and tables, and no mode in a gap of the host's bands was among them.", "known_error": "In 95 defects in oxides, nitrides and other crystals with wide gaps, a cell of about twice this size changed local modes by 0.5% on average and 2.6% at most, but for one that relaxed otherwise. A 2×2×2 k-mesh changed those of about 120 defects by 0.2% on average and 3% at most. Harder PAW files at 950 eV changed 115 defects' modes by 0.5% on average and 7% at most. Moving every atom changed three defects' by at most 0.2%. A mode near a band's edge can count as local in one cell and not in another, and one can be missed if it's weakly localised, above all in a gap, or if it lies mostly on a displaced neighbour. Under 1,000 cm⁻¹ HSE06's values, which come from its forces, are now and then rough. ", "definitions": "A local mode here lies outside the perfect crystal's phonon bands (over 1% above their top, or in a gap and 2.5% clear of them), and has at least 30% of its kinetic energy on the light atoms and their neighbours. The defect's other atoms may have modes of their own, which are given apart, and only where they were calculated and lie over 2% above the bands. The point group is that of the atoms within about 3 Å of the defect, to 0.05 Å. Modes that it makes degenerate are given as one, at their mean, since the cell's shape and its k-points can split them, and can lower the point group too. Wavenumbers are harmonic unless they're called anharmonic, and are for each element's commonest isotope. Whether a mode shows in infrared absorption or Raman scattering isn't calculated. A light atom's force constants and own wavenumbers are with every other atom held, along its three principal axes, and aren't lines of a spectrum. Its quartiles are those of the wavenumbers among which its kinetic energy along that axis is shared once all atoms move. Inside the host's bands these are rough, since they rest mostly on the perfect crystal's force constants, and are no sharp lines. A small v is a vacancy.", "structure_in_r²SCAN": {"shape": "One C lies 0.73 Å from a 3-fold site of S, with 1 C at 1.65 Å and 3 Mo at 2.02 to 2.03 Å. One C lies 0.73 Å from a 3-fold site of S, with 1 C at 1.65 Å and 3 Mo at 2.03 Å. Those two atoms are 1.65 Å apart.", "point_group": "D3h", "atoms_Å": {"C#1": "0.000 0.000 0.000", "C#2": "0.000 0.000 -1.648", "Mo#3": "-0.002 -1.849 -0.823", "Mo#4": "-1.607 0.924 -0.824", "Mo#5": "1.606 0.925 -0.824"}, "largest_force_left_eV/Å": 0.004}, "electrons_in_r²SCAN": {"net_spin_μB": 0, "least_gap_within_one_spin_at_the_k_point_eV": 0.64, "energies_of_other_net_spins_above_it_unrelaxed_eV": {"2 μB": 0.82}}, "top_of_the_host's_phonon_bands_in_r²SCAN": "476 cm⁻¹, from the force constants of a perfect cell of 120 sites. Those lack the long-range field of the longest longitudinal optical waves, which may lie higher, or in a gap. Without that field a gap among the optical bands can also close, and a mode in it then isn't listed.", "local_modes": [{"r²SCAN_wavenumber_cm⁻¹": 716, "degeneracy": 1, "lies": "50% above the host's phonon bands", "motion": "It's shared by C#1 and C#2.", "shares_of_its_kinetic_energy": {"C#1": 0.47, "C#2": 0.47, "Mo#3": 0.03}, "moves_for_a_longest_of_1": {"C#1": "0.01 0.11 0.99", "C#2": "0.02 0.11 -0.99", "Mo#3": "0.00 -0.09 0.00", "Mo#4": "-0.06 0.03 0.00", "Mo#5": "0.06 0.03 0.00"}, "changes_of_bonds_with_those_moves": {"C#1–C#2": 1.99, "C#2–Mo#3": 0.59, "C#2–Mo#5": 0.4, "C#2–Mo#4": 0.43, "C#1–Mo#3": 0.58, "C#1–Mo#5": 0.41, "C#1–Mo#4": 0.43}, "direction_of_C#1's_move": "6° from the c axis", "isotopes_in_r²SCAN": [{"change": "¹³C in place of ¹²C at C#2 and C#1", "wavenumber_cm⁻¹": 690, "shift_cm⁻¹": -26.2}], "by_method_cm⁻¹": {"r²SCAN": 716, "HSE06": 766, "PBEsol": 727, "RPBE": 686}, "methods'_range_as_%_of_their_mean": 11.0}, {"r²SCAN_wavenumber_cm⁻¹": 703, "degeneracy": 2, "split_in_this_cell_into_cm⁻¹": [704, 703], "lies": "48% above the host's phonon bands", "motion": "It's shared by C#1 and C#2.", "shares_of_its_kinetic_energy": {"C#2": 0.46, "C#1": 0.44, "Mo#5": 0.03, "Mo#4": 0.03, "Mo#3": 0.03}, "isotopes_in_r²SCAN": [{"change": "¹³C in place of ¹²C at C#2 and C#1", "wavenumber_cm⁻¹": 679, "shift_cm⁻¹": -24.8}], "by_method_cm⁻¹": {"r²SCAN": 704, "HSE06": 710, "PBEsol": 685, "RPBE": 685}, "methods'_range_as_%_of_their_mean": 3.7}, {"r²SCAN_wavenumber_cm⁻¹": 689, "degeneracy": 2, "split_in_this_cell_into_cm⁻¹": [691, 686], "lies": "45% above the host's phonon bands", "motion": "It's shared by C#1 and C#2.", "shares_of_its_kinetic_energy": {"C#1": 0.5, "C#2": 0.48}, "isotopes_in_r²SCAN": [{"change": "¹³C in place of ¹²C at C#2 and C#1", "wavenumber_cm⁻¹": 662, "shift_cm⁻¹": -26.5}], "by_method_cm⁻¹": {"r²SCAN": 691, "HSE06": 708, "PBEsol": 680, "RPBE": 675}, "methods'_range_as_%_of_their_mean": 4.9}, {"r²SCAN_wavenumber_cm⁻¹": 249, "degeneracy": 1, "lies": "in the gap between the host's phonon bands, from 241 to 287 cm⁻¹", "motion": "It's mostly a motion of other atoms, with under a tenth of its kinetic energy on C#2 and C#1.", "shares_of_its_kinetic_energy": {"Mo#5": 0.23, "Mo#4": 0.22, "Mo#3": 0.21, "C#1": 0.02, "C#2": 0.02}, "moves_for_a_longest_of_1": {"C#1": "0.00 -0.01 0.91", "C#2": "0.00 -0.01 -0.91", "Mo#3": "0.02 0.95 0.00", "Mo#4": "0.87 -0.46 0.00", "Mo#5": "-0.87 -0.49 0.00"}, "changes_of_bonds_with_those_moves": {"C#1–C#2": 1.82, "C#2–Mo#3": -0.51, "C#2–Mo#5": -0.53, "C#2–Mo#4": -0.52, "C#1–Mo#3": -0.51, "C#1–Mo#5": -0.54, "C#1–Mo#4": -0.52}, "isotopes_in_r²SCAN": [{"change": "¹³C in place of ¹²C at C#2 and C#1", "wavenumber_cm⁻¹": 249, "shift_cm⁻¹": -0.5}]}], "light_atoms_in_r²SCAN": [{"atom": "C#2", "neighbours_Å": {"C#1": 1.648, "Mo#3": 2.025, "Mo#5": 2.029, "Mo#4": 2.029}, "principal_axes": [{"axis": "-0.99 -0.15 0.00", "force_constant_eV/Å²": 20.3, "own_wavenumber_cm⁻¹": 678, "quartiles_cm⁻¹": [690, 690, 700]}, {"axis": "-0.15 0.99 -0.02", "force_constant_eV/Å²": 20.1, "own_wavenumber_cm⁻¹": 674, "quartiles_cm⁻¹": [690, 690, 700]}, {"axis": "0.00 0.02 1.00", "force_constant_eV/Å²": 14.5, "own_wavenumber_cm⁻¹": 573, "quartiles_cm⁻¹": [440, 480, 720]}]}, {"atom": "C#1", "neighbours_Å": {"C#2": 1.648, "Mo#3": 2.024, "Mo#5": 2.028, "Mo#4": 2.028}, "principal_axes": [{"axis": "-0.98 -0.21 -0.01", "force_constant_eV/Å²": 20.2, "own_wavenumber_cm⁻¹": 677, "quartiles_cm⁻¹": [690, 690, 700]}, {"axis": "-0.21 0.98 0.02", "force_constant_eV/Å²": 20.1, "own_wavenumber_cm⁻¹": 675, "quartiles_cm⁻¹": [690, 690, 700]}, {"axis": "0.00 -0.02 1.00", "force_constant_eV/Å²": 14.5, "own_wavenumber_cm⁻¹": 573, "quartiles_cm⁻¹": [440, 480, 720]}]}], "bonds_by_method_Å": {"C#1–C#2": {"r²SCAN": 1.648, "HSE06": 1.615, "PBEsol": 1.635, "RPBE": 1.677}}, "host_crystal": {"primitive_cell_Å": ["3.1690 0.0000 0.0000", "-1.5845 2.7444 0.0000", "0.0000 0.0000 12.3240"], "supercell_matrices": {"72 sites": [[2, 4, 0], [2, -2, 0], [-1, 0, -1]]}}, "run_times": ["r²SCAN relaxation, force constants and local modes, in VASP, in the small cell (72 atoms): 6,073 s on 16 vCPUs (AMD EPYC).", "HSE06 relaxation and displacements, in VASP, in the small cell (72 atoms): 5,913 s on 32 vCPUs (AMD EPYC).", "PBEsol relaxation and displacements, in VASP, in the small cell (72 atoms): 420 s on 16 vCPUs (AMD EPYC).", "RPBE relaxation and displacements, in VASP, in the small cell (72 atoms): 734 s on 16 vCPUs (Intel Xeon).", "r²SCAN single point at another spin, in VASP, in the small cell (72 atoms): 260 s on 16 vCPUs (Intel Xeon)."]}